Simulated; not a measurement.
{"molecule": "SiMe3(NHtBu)", "what": "How (tert-butylamino)trimethylsilane ionises, takes up an electron and breaks into ions, in the gas", "formula": "C7H19NSi", "ligands": {"Me": "methyl", "NHtBu": "tert-butylamido"}, "about": "Each species is calculated as one molecule in vacuum, in its lowest form found. Molecules are chosen to fill series, and some have never been made.", "series": ["The ions of MMe3(NHtBu), in the gas", "The ions of Si(NHtBu)X3, in the gas", "The ions of SiMe3X, in the gas", "The ions of SiMeₙ(NHtBu), in the gas", "Ions by the loss of Me from MMe3(NHtBu), in the gas", "Ions by the loss of X from Si(NHtBu)X3, in the gas", "Ions by the loss of Me from SiMe3X, in the gas", "Ions by the loss of NHtBu from MMe3(NHtBu), in the gas", "Ions by the loss of NHtBu from Si(NHtBu)X3, in the gas", "Ions by the loss of X from SiMe3X, in the gas", "Ions by the loss of NHtBu from SiMeₙ(NHtBu), in the gas"], "method": {"program": "PySCF 2.15.1, with density fitting. Our own code converges most of its orbitals, by direct minimisation, moves the atoms, and does some of its sums in a faster order.", "structures": "Relaxed in ωB97X-D3(BJ) and def2-TZVP (def2-SVP on C and H past 12 atoms), with core potentials beyond Kr, and with diffuse s and p functions for an anion. Differences of its forces gave the harmonic vibrations. Hirshfeld's charges and spins rest on spherical, spin-restricted Hartree–Fock atoms in their ground configurations, with fractional fillings.", "search": "A neutral's shapes, conformers and spins were searched with the learned potential OrbMol-v2, and then with DFT. Each ion was relaxed in its likely spins, first in def2-SVP, from the neutral's structure, from forms that the potential proposed and, with up to 8 atoms, from stretched and bent ones. It's the lowest form that any start reached, even if its bonds changed. Other isomers weren't searched for, and may lie lower.", "energies": "Differences of single points on those structures, with all electrons and scalar relativity (X2C), in x2c-TZVPPall with diffuse s, p and d functions (on H, x2c-TZVPall with a diffuse s). Each electronic state is the lowest found in ωB97X-D3(BJ), and the other methods start from it. Open shells are unrestricted, and so is a singlet where that was found to lower it. The main method is ωB97M-V, whose VV10 term is added after convergence, and B2GP-PLYP is a double hybrid. Each species has the spin that is lowest in ωB97M-V, unless all three other functionals put another lower. PBE0, and r²SCAN more so, tend to spread a hole or an extra electron too widely, which makes such ions too stable. An anion counts only if it holds its electron, in ωB97M-V and at its own structure, since the energy of one that doesn't depends on the basis.", "CCSD(T)": "On BHandHLYP's determinant of the same state, in x2c-QZVPPall with diffuse s to f functions (on H, x2c-TZVPPall with diffuse s and p). The empty orbitals are cut to the natural ones with fillings over about 10⁻⁴, and MP2 adds the rest. The valence is correlated, with the outer core of groups 1 to 12 and the filled d shell of groups 13 and 14. It isn't extrapolated to a complete basis.", "shared_terms": "Every method's value includes the same spin–orbit shift, from two-component X2C with Boettger's screening, in a split-valence basis, with 30% exact and 70% non-collinear Slater exchange, whose spin part is scaled where a transition metal's spin would otherwise change. In tests that scaling itself lowered a state by up to 0.14 eV (2% of an ionisation energy), and which states had it isn't recorded. The shift can also miss much of a degenerate level's lowering, which matters most in small radicals of heavy metals. Adiabatic values and thresholds are for 0 K, with the same unscaled zero-point energies. Vertical ones have none. An affinity is positive where the anion lies below the neutral.", "neutrals_whose_search_was_refined_in_PBE0-D3(BJ)_in_dft": ["SiMe3(NHtBu)", "CH3", "SiMe3", "NHtBu"]}, "checks_against_measurements": ["On 58 measured vertical ionisation energies of main-group molecules (all closed-shell, and mostly halides, hydrides and organics), ωB97M-V is off by a mean of 0.14 eV (1.3%), which passes the limit of 3% that was set beforehand, as do its trends. It had no case like this one, so this counts as unchecked.", "On 34 measured adiabatic ionisation energies of main-group molecules (mostly small hydrides, halides and alkyls, and none of Ga, In, Sn or Zn), ωB97M-V is off by a mean of 0.16 eV (1.6%), which passes the limit of 3% that was set beforehand, as do its trends. It had no case like this one, so this counts as unchecked.", "On 16 measured thresholds of dissociative ionisation (of halomethanes, three hydrides and three carbonyls), ωB97M-V is off by a mean of 0.25 eV (2.1%), which passes the limit of 3% that was set beforehand, as do its trends. It had no case like this one, so this counts as unchecked.", "Vertical affinities and the other thresholds have no check of their own."], "check_of_the_search": "120 of these molecules, of up to 25 atoms, were drawn at random and calculated again from other starts, with twice the search. Of 63 main-group ones, 59 kept their ionisation energies and adiabatic affinity within 0.05 eV (about 0.5% of an ionisation energy), and in 1 a value changed by over 0.2 eV or only one search found the ion. Of 57 with a transition metal, 54 kept their ionisation energies and adiabatic affinity within 0.05 eV (about 0.5% of an ionisation energy), and in none a value changed by over 0.2 eV or only one search found the ion.", "check_in_a_second_code": "Psi4 1.11 repeated ωB97M-V's single points for 56 small molecules drawn at random, from its own first guess and with no search for the electronic state. Of 99 adiabatic ionisation energies and affinities, 88 agree within 0.02 eV (about 0.2% of an ionisation energy, or 1% of an affinity), and 9 differ by over 0.1 eV. In 8 of those Psi4's total energies are the higher, as they would be if it stopped in a higher state. The median difference is 0.3 meV. ", "ionisation": {"vertical_ionisation_energy": {"eV": {"ωB97M-V": 8.31, "PBE0-D3(BJ)": 8.05, "r²SCAN-D4": 7.92, "B2GP-PLYP-D3(BJ)": 8.3, "CCSD(T)": 8.4}, "agreement": "They agree on its sign, and span 0.48 eV (6% of ωB97M-V's).", "of_which_eV": {"spin–orbit": 0.0}}, "adiabatic_ionisation_energy": {"eV": {"ωB97M-V": 7.85, "PBE0-D3(BJ)": 7.64, "r²SCAN-D4": 7.56, "B2GP-PLYP-D3(BJ)": 7.84, "CCSD(T)": 7.95}, "agreement": "They agree on its sign, and span 0.39 eV (5% of ωB97M-V's).", "of_which_eV": {"zero-point": -0.01, "spin–orbit": 0.0}}, "the_ion's_relaxation_from_the_neutral's_structure_in_ωB97M-V_eV": -0.44, "the_orbital_that_is_emptied_in_ωB97M-V": {"percent_on": {"N 2p": 71, "C 2p": 20}, "rms_radius_Å": 1.7, "without_that_electron_it_is_a": "doublet"}}, "attachment": {"notes": ["At the neutral's structure, SiMe3(NHtBu)⁻ isn't bound in these calculations, so no vertical affinity is given.", "No form of SiMe3(NHtBu)⁻ was found that holds its electron and lies less than 1 eV above SiMe3(NHtBu), in ωB97X-D3(BJ) and without zero-point energy."]}, "breaking": {"a_threshold_is": "The least energy that an electron has to bring, for two parts at rest in their lowest forms. An ion can appear later than that, since no barrier or rate of breaking is calculated, and attachment happens only at the molecule's resonances, which aren't calculated either. A negative threshold means that the step gives out energy. To break a bond into neutrals or an ion pair, an electron usually has to excite the molecule first, which can take several eV more than the energy given. Only the breaks that are listed were calculated, and another, such as one within a ligand or the loss of H2 or HX, may need less.", "breaks": [{"parts": [{"species": "SiMe2(NHtBu)", "name": "(tert-butylamido)dimethylsilicon", "spins": {"SiMe2(NHtBu)": "doublet", "SiMe2(NHtBu)⁺": "singlet", "SiMe2(NHtBu)⁻": "singlet"}, "in_ωB97M-V_eV": {"adiabatic ionisation energy": 5.28, "adiabatic electron affinity": 0.93}}, {"species": "CH3", "name": "methyl radical", "spins": {"CH3": "doublet", "CH3⁺": "singlet", "CH3⁻": "singlet"}, "in_ωB97M-V_eV": {"adiabatic ionisation energy": 9.74, "adiabatic electron affinity": 0.05}}], "thresholds": [{"bond dissociation energy at 0 K": "SiMe3(NHtBu) → SiMe2(NHtBu) + CH3", "eV": {"ωB97M-V": 3.97, "PBE0-D3(BJ)": 3.72, "r²SCAN-D4": 3.54, "B2GP-PLYP-D3(BJ)": 3.79, "CCSD(T)": 3.89}, "agreement": "They agree on its sign, and span 0.43 eV (11% of ωB97M-V's).", "of_which_eV": {"zero-point": -0.21, "spin–orbit": 0.0}}, {"dissociative ionisation": "e⁻ + SiMe3(NHtBu) → SiMe2(NHtBu)⁺ + CH3 + 2 e⁻", "eV": {"ωB97M-V": 9.25, "PBE0-D3(BJ)": 9.16, "r²SCAN-D4": 9.03, "B2GP-PLYP-D3(BJ)": 9.13, "CCSD(T)": 9.31}, "agreement": "They agree on its sign, and span 0.28 eV (3% of ωB97M-V's).", "of_which_eV": {"zero-point": -0.17, "spin–orbit": 0.0}, "dissociation_energy_of_SiMe3(NHtBu)⁺_into_these_in_ωB97M-V_eV": 1.4}, {"dissociative ionisation": "e⁻ + SiMe3(NHtBu) → SiMe2(NHtBu) + CH3⁺ + 2 e⁻", "eV": {"ωB97M-V": 13.71, "PBE0-D3(BJ)": 13.71, "r²SCAN-D4": 13.69, "B2GP-PLYP-D3(BJ)": 13.56, "CCSD(T)": 13.69}, "agreement": "They agree on its sign, and span 0.15 eV (1% of ωB97M-V's).", "of_which_eV": {"zero-point": -0.17, "spin–orbit": 0.0}, "dissociation_energy_of_SiMe3(NHtBu)⁺_into_these_in_ωB97M-V_eV": 5.85}, {"dissociative attachment": "e⁻ + SiMe3(NHtBu) → SiMe2(NHtBu)⁻ + CH3", "eV": {"ωB97M-V": 3.04, "PBE0-D3(BJ)": 3.0, "r²SCAN-D4": 2.85, "B2GP-PLYP-D3(BJ)": 3.02, "CCSD(T)": 2.96}, "agreement": "They agree on its sign, and span 0.19 eV (6% of ωB97M-V's).", "of_which_eV": {"zero-point": -0.29, "spin–orbit": 0.0}}, {"dissociative attachment": "e⁻ + SiMe3(NHtBu) → SiMe2(NHtBu) + CH3⁻", "eV": {"ωB97M-V": 3.92, "PBE0-D3(BJ)": 3.79, "r²SCAN-D4": 3.67, "B2GP-PLYP-D3(BJ)": 3.84, "CCSD(T)": 3.83}, "agreement": "They agree on its sign, and span 0.25 eV (6% of ωB97M-V's).", "of_which_eV": {"zero-point": -0.24, "spin–orbit": 0.0}}, {"ion pair": "e⁻ + SiMe3(NHtBu) → SiMe2(NHtBu)⁺ + CH3⁻ + e⁻", "eV": {"ωB97M-V": 9.2, "PBE0-D3(BJ)": 9.24, "r²SCAN-D4": 9.17, "B2GP-PLYP-D3(BJ)": 9.18, "CCSD(T)": 9.25}, "agreement": "They agree on its sign, and span 0.08 eV (1% of ωB97M-V's).", "of_which_eV": {"zero-point": -0.2, "spin–orbit": 0.0}}]}, {"parts": [{"species": "SiMe3", "name": "trimethylsilyl radical", "spins": {"SiMe3": "doublet", "SiMe3⁺": "singlet", "SiMe3⁻": "singlet"}, "in_ωB97M-V_eV": {"adiabatic ionisation energy": 6.05, "adiabatic electron affinity": 0.92}}, {"species": "NHtBu", "name": "tert-butylaminyl radical", "spins": {"NHtBu": "doublet", "NHtBu⁺": "singlet", "NHtBu⁻": "singlet"}, "in_ωB97M-V_eV": {"adiabatic ionisation energy, to NHtBu⁺ (rearranged)": 4.91, "adiabatic electron affinity": 0.74}, "notes": ["NHtBu⁺ has 1 stretched or broken C–C bond (2.46 Å) and 1 new C–N contact at a bonding distance (1.47 Å).", "In the search's def2-SVP, the lowest form with the neutral's bonds is a triplet 4.4 eV higher, which may not be a minimum."]}], "thresholds": [{"bond dissociation energy at 0 K": "SiMe3(NHtBu) → SiMe3 + NHtBu", "eV": {"ωB97M-V": 4.45, "PBE0-D3(BJ)": 4.14, "r²SCAN-D4": 4.02, "B2GP-PLYP-D3(BJ)": 4.34, "CCSD(T)": 4.41}, "agreement": "They agree on its sign, and span 0.43 eV (10% of ωB97M-V's).", "of_which_eV": {"zero-point": -0.16, "spin–orbit": 0.0}}, {"dissociative ionisation": "e⁻ + SiMe3(NHtBu) → SiMe3⁺ + NHtBu + 2 e⁻", "eV": {"ωB97M-V": 10.5, "PBE0-D3(BJ)": 10.38, "r²SCAN-D4": 10.31, "B2GP-PLYP-D3(BJ)": 10.5, "CCSD(T)": 10.66}, "agreement": "They agree on its sign, and span 0.35 eV (3% of ωB97M-V's).", "of_which_eV": {"zero-point": -0.18, "spin–orbit": 0.0}, "dissociation_energy_of_SiMe3(NHtBu)⁺_into_these_in_ωB97M-V_eV": 2.65}, {"dissociative ionisation": "e⁻ + SiMe3(NHtBu) → SiMe3 + NHtBu⁺ (rearranged) + 2 e⁻", "eV": {"ωB97M-V": 9.36, "PBE0-D3(BJ)": 9.09, "r²SCAN-D4": 9.05, "B2GP-PLYP-D3(BJ)": 9.26, "CCSD(T)": 9.44}, "agreement": "They agree on its sign, and span 0.39 eV (4% of ωB97M-V's).", "of_which_eV": {"zero-point": -0.05, "spin–orbit": 0.0}, "dissociation_energy_of_SiMe3(NHtBu)⁺_into_these_in_ωB97M-V_eV": 1.51}, {"dissociative attachment": "e⁻ + SiMe3(NHtBu) → SiMe3⁻ + NHtBu", "eV": {"ωB97M-V": 3.53, "PBE0-D3(BJ)": 3.43, "r²SCAN-D4": 3.33, "B2GP-PLYP-D3(BJ)": 3.57, "CCSD(T)": 3.49}, "agreement": "They agree on its sign, and span 0.24 eV (7% of ωB97M-V's).", "of_which_eV": {"zero-point": -0.22, "spin–orbit": 0.0}}, {"dissociative attachment": "e⁻ + SiMe3(NHtBu) → SiMe3 + NHtBu⁻", "eV": {"ωB97M-V": 3.72, "PBE0-D3(BJ)": 3.54, "r²SCAN-D4": 3.39, "B2GP-PLYP-D3(BJ)": 3.61, "CCSD(T)": 3.59}, "agreement": "They agree on its sign, and span 0.33 eV (9% of ωB97M-V's).", "of_which_eV": {"zero-point": -0.22, "spin–orbit": 0.0}}, {"ion pair": "e⁻ + SiMe3(NHtBu) → SiMe3⁻ + NHtBu⁺ (rearranged) + e⁻", "eV": {"ωB97M-V": 8.44, "PBE0-D3(BJ)": 8.37, "r²SCAN-D4": 8.37, "B2GP-PLYP-D3(BJ)": 8.48, "CCSD(T)": 8.53}, "agreement": "They agree on its sign, and span 0.16 eV (2% of ωB97M-V's).", "of_which_eV": {"zero-point": -0.11, "spin–orbit": 0.0}}]}], "notes": ["In ωB97M-V the lowest dissociative ionisation here is e⁻ + SiMe3(NHtBu) → SiMe2(NHtBu)⁺ + CH3 + 2 e⁻, at 9.25 eV. Another is lower in PBE0-D3(BJ).", "In ωB97M-V the lowest dissociative attachment here is e⁻ + SiMe3(NHtBu) → SiMe2(NHtBu)⁻ + CH3, at 3.04 eV. It's the lowest in the other methods too."]}, "structures": [{"species": "SiMe3(NHtBu)", "spin": "singlet", "in_ωB97X-D3(BJ)": {"parts": [{"part": "Si", "count": 1, "Hirshfeld_charge_e": 0.4}, {"part": "Me", "count": 3, "distances_Å": {"Si–C": 1.878}, "Hirshfeld_charge_e": -0.11}, {"part": "NHtBu", "count": 1, "distances_Å": {"Si–N": 1.731}, "Hirshfeld_charge_e": -0.09}], "angles_degrees": {"C–Si–C": [108, 109], "C–Si–N": [105, 113, 114]}, "zero_point_energy_eV": 6.835, "atoms_Å": "Si 0.000 0.000 0.000; C 1.254 -1.306 0.500; H 2.172 -0.844 0.898; H 1.534 -1.917 -0.373; H 0.862 -1.991 1.268; C -1.476 -0.884 -0.743; H -1.168 -1.423 -1.655; H -2.263 -0.166 -1.022; H -1.916 -1.622 -0.056; C 0.765 1.104 -1.305; H 1.664 1.616 -0.924; H 1.067 0.513 -2.184; H 0.053 1.872 -1.646; C 0.361 0.575 3.563; C -0.863 0.791 2.655; C -1.741 -0.463 2.668; C -1.678 1.985 3.170; N -0.445 1.078 1.279; H 0.956 -0.282 3.214; H 0.061 0.387 4.607; H 1.010 1.466 3.550; H -2.087 -0.678 3.691; H -1.185 -1.346 2.314; H -2.622 -0.327 2.022; H -2.011 1.823 4.208; H -2.563 2.146 2.536; H -1.071 2.906 3.151; H -0.035 1.999 1.201"}}, {"species": "SiMe3(NHtBu)⁺", "spin": "doublet", "⟨S²⟩_in_ωB97M-V": 0.75, "starts_relaxed": {"by the learned potential": 28, "by DFT": 2}, "in_ωB97X-D3(BJ)": {"parts": [{"part": "Si", "count": 1, "Hirshfeld_charge_e": 0.47, "Hirshfeld_spin": 0.04}, {"part": "Me", "count": 2, "distances_Å": {"Si–C": 1.854}, "Hirshfeld_charge_e": 0.0, "Hirshfeld_spin": 0.03}, {"part": "Me", "count": 1, "distances_Å": {"Si–C": 1.85}, "Hirshfeld_charge_e": -0.01, "Hirshfeld_spin": 0.0}, {"part": "NHtBu", "count": 1, "distances_Å": {"Si–N": 1.865}, "Hirshfeld_charge_e": 0.55, "Hirshfeld_spin": 0.91}], "angles_degrees": {"C–Si–C": [113, 115], "C–Si–N": [101, 105, 107]}, "zero_point_energy_eV": 6.821, "atoms_Å": "Si 0.000 0.000 0.000; C -1.010 -0.989 1.199; H -0.393 -1.847 1.516; H -1.285 -0.430 2.105; H -1.921 -1.394 0.735; C 1.475 0.847 0.728; H 1.874 1.631 0.066; H 1.282 1.279 1.720; H 2.264 0.085 0.843; C 0.375 -0.908 -1.567; H 1.041 -1.757 -1.341; H 0.896 -0.273 -2.300; H -0.531 -1.324 -2.036; C -1.930 3.606 -0.907; C -1.884 2.394 0.040; C -1.262 2.750 1.388; C -3.319 1.815 0.226; N -1.151 1.331 -0.616; H -2.534 4.399 -0.444; H -2.393 3.348 -1.872; H -0.920 4.003 -1.087; H -1.883 3.514 1.878; H -0.253 3.166 1.261; H -1.213 1.881 2.060; H -3.935 2.608 0.676; H -3.312 0.946 0.898; H -3.770 1.530 -0.737; H -1.405 1.257 -1.604"}}], "run_times": ["ωB97X-D3(BJ) relaxations of a neutral species, with its vibrations, and its single points in four functionals and with spin–orbit coupling, and its ions at that structure, its Hartree–Fock orbitals and its dipole in small fields, in PySCF, 2 runs (24 to 28 atoms): 1,715 to 2,386 s each on 8 vCPUs (AMD EPYC, Intel Xeon).", "CCSD(T) in a quadruple-zeta basis, in PySCF, 7 runs (24 to 28 atoms): 729 to 10,764 s each on 32 vCPUs (AMD EPYC, Intel Xeon).", "CCSD(T) in a quadruple-zeta basis, in PySCF, with no result as it ran out of memory, 2 runs: 4,700 to 7,017 s each on 32 vCPUs (AMD EPYC).", "CCSD(T) in a quadruple-zeta basis, in PySCF, 2 runs (28 atoms): 14,380 to 18,884 s each on 60 vCPUs (AMD EPYC).", "search over the ions' shapes, conformers and spins, with the learned potential OrbMol-v2, 5 runs (4 to 28 atoms): 24 to 194 s each on 4 vCPUs (AMD EPYC, Intel Xeon).", "ωB97X-D3(BJ) relaxations of a cation, with its vibrations, and its single points in four functionals and with spin–orbit coupling, in PySCF, 2 runs (24 to 28 atoms): 963 to 2,175 s each on 8 vCPUs (AMD EPYC).", "ωB97X-D3(BJ) relaxations of an anion, in PySCF (28 atoms): 172 s on 8 vCPUs (AMD EPYC).", "search over shapes, conformers and spins, with the learned potential OrbMol-v2 (24 atoms): 63 s on 4 vCPUs (AMD EPYC).", "ωB97X-D3(BJ) relaxations of an anion, with its vibrations, and its single points in four functionals and with spin–orbit coupling, in PySCF (24 atoms): 1,063 s on 8 vCPUs (AMD EPYC).", "ωB97X-D3(BJ) relaxations of a neutral species, with its vibrations, and its single points in four functionals and with spin–orbit coupling, and its ions at that structure, its Hartree–Fock orbitals and its dipole in small fields, in PySCF, 3 runs (4 to 15 atoms): 35 to 925 s each on 4 vCPUs (AMD EPYC).", "CCSD(T) in a quadruple-zeta basis, in PySCF, 3 runs (4 atoms): 9 to 14 s each on 4 vCPUs (AMD EPYC).", "ωB97X-D3(BJ) relaxations of a cation, with its vibrations, and its single points in four functionals and with spin–orbit coupling, in PySCF, 3 runs (4 to 15 atoms): 17 to 662 s each on 4 vCPUs (AMD EPYC).", "ωB97X-D3(BJ) relaxations of an anion, with its vibrations, and its single points in four functionals and with spin–orbit coupling, in PySCF, 3 runs (4 to 15 atoms): 29 to 408 s each on 4 vCPUs (AMD EPYC).", "CCSD(T) in a quadruple-zeta basis, in PySCF, 9 runs (13 to 15 atoms): 74 to 1,075 s each on 8 vCPUs (AMD EPYC)."]}